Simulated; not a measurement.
{"conductor": "CuAl2 (θ phase)", "boundary": "(211) twin boundary", "disorientation_deg": 68, "guest": "P in place of Al", "series": ["The resistance that guests add to the (211) twin boundary of CuAl2 (θ phase)", "The resistance that P adds to conductors' grain boundaries"], "method": "Landauer transmission at zero bias between two semi-infinite perfect crystals, from plane-wave PAW DFT in our DFT code, in r²SCAN, PBEsol and LAK (the meta-GGA of Lebeda, Aschebrock and Kümmel), all on one structure. The junction's potential comes from a slab of 120 atoms, with about 15 Å or more of each crystal, k-points that span 38 Å or more, a Gaussian smearing of 0.1 eV and no search for lower electronic states. Each crystal's potential comes from a bulk run of its own. The plane waves fade out smoothly around 450 eV in r²SCAN, 360 eV in PBEsol and 570 eV in LAK. The conductance per area, G, is averaged over the electrons' energies at 300 K, with the atoms at rest, and is summed over 1,011 inequivalent k-points in r²SCAN, which the program refined. With G₁ and G₂ the perfect crystals' ballistic conductances, the specific resistance is 1/G − (1/G₁ + 1/G₂)/2, a formula that takes the arriving electrons' directions to be randomised. 1 fΩ m² is 10⁻¹⁵ Ω m². Those sizes and methods are of the cell with 2.71 guests per nm². The clean boundary has the same cutoffs, in its own repeat.", "structure_found_by": "The clean boundary is flat, ordered and at 0 K. 873 trials on interatomic potentials, ranked by the learned potential PET-MAD, proposed its forms, at the crystal's own composition. r²SCAN relaxed the best in a periodic bicrystal, whose boundaries are about 14 Å apart, and this is the lowest that ended soundly, or the simplest that ties with it. It was then set between two perfect crystals at r²SCAN's lattice, which were held at the offset of that bicrystal's grains, and r²SCAN relaxed the 19 Å between them again, in a slab with about 7 Å or more of each. At 1.36 guests per nm², a learned potential proposed the guest's sites, r²SCAN relaxed 9 of them, and the lowest sound one was taken. Each denser cell starts from that site in a smaller repeat, with no new search, so it needn't be the lowest form at its coverage, and whether it would form wasn't calculated. Every cell was relaxed as a bicrystal with guests at one of its two boundaries, whose grains could part and slide, and then between perfect crystals as the clean one was. The guests are an ordered array, and not a random one. The dilute guest had no moment over 0.1 μB, so no cell has spin.", "tests": "On 15 ordered grain boundaries in 11 conductors, 25 Å of each crystal in the slab changed the resistance by at most 0.5%. Relaxing a region about 10 Å thicker around each of those boundaries changed its resistance by at most 2%. As a second code, SIESTA with TBtrans repeated 200 of our smaller ordered boundaries in PBEsol, on the same structures and by the same formula. Of those, 95 had a guest, and 183 were drawn at random. It gave no result on 2 more. Our DFT code's whole resistance differed from SIESTA's by a median 1.3%, and by at most 20%. In seven null tests, in which the guest was the host's own atom in a shaken supercell, the resistance came within 1.5% of the clean boundary's, and our margin for a real change is twice that. Without the refined run, what the guests add in the main method moved by a median 0.2% of the clean boundary's resistance, and by at most 3%, in 51 cells of 19 cases. A null test at copper's coherent twin was then 3.6% off, so without that run the margin is 7% at a boundary that reflects under a tenth.", "lab_check": "We found no usable measurement of what a known amount of an impurity adds to a boundary's resistance. On elemental metals' clean boundaries this method missed its lab check, as in earlier studies, since real polycrystals resisted up to several times as much.", "doubts": ["Some of these results are doubtful; see the notes after them."], "the_dilute_site": {"about": "In r²SCAN, PBEsol and RPBE, on r²SCAN's structures, scaled to each method's lattice, at a fixed length and at 0 K. A negative energy favours the boundary over the guest's lowest such site in the bulk. In 20 tests, twice the area moved such an energy by about 0.04 eV on average (3 to 6% of the mean size), and by 0.2 eV at most. The lab check above isn't of these energies.", "sort": "in place of Al", "distance_from_the_boundary's_plane_A": 1.89, "segregation_energy_eV": {"r²SCAN": -0.34, "PBEsol": -0.3, "RPBE": -0.29}}, "by_coverage": [{"guests_per_nm2": 1.36, "guests'_spacing_along_their_rows_and_between_those_A": [8.4, 8.8], "doubts": ["Some of these results are doubtful; see the notes after them."], "results": {"r²SCAN": {"specific_resistance_fOhm_m2": 1.05, "conductance_per_fOhm_m2": 0.477, "perfect_crystal's_ballistic_conductance_per_fOhm_m2": 0.953, "percent_of_channels_reflected": 49.9, "program's_estimate_of_the_k_sum's_error_in_the_conductance_percent": 0.8}, "PBEsol": {"specific_resistance_fOhm_m2": 0.991, "conductance_per_fOhm_m2": 0.499, "perfect_crystal's_ballistic_conductance_per_fOhm_m2": 0.987, "percent_of_channels_reflected": 49.4, "program's_estimate_of_the_k_sum's_error_in_the_conductance_percent": 0.7}, "LAK": {"specific_resistance_fOhm_m2": 1.08, "conductance_per_fOhm_m2": 0.4643, "perfect_crystal's_ballistic_conductance_per_fOhm_m2": 0.933, "percent_of_channels_reflected": 50.3, "program's_estimate_of_the_k_sum's_error_in_the_conductance_percent": 0.8}}, "clean_boundary's_specific_resistance_fOhm_m2": {"r²SCAN": 0.914, "PBEsol": 0.867, "LAK": 0.948}, "added_resistance_fOhm_m2": {"r²SCAN": 0.133, "PBEsol": 0.124, "LAK": 0.134}, "added_as_percent_of_the_clean": {"r²SCAN": 15, "PBEsol": 14, "LAK": 14}, "agreement": "All 3 methods with a value have it raise the resistance, by 14% to 15%.", "in_r²SCAN": {"guest's_neighbours_within_1.25_times_its_shortest_bonds_A": {"Cu": [2.29, 2.31], "Al": [2.4, 2.44, 2.44, 2.77]}, "widening_over_the_clean_boundary_A": 0.02, "grains'_slide_from_the_start_A": 0.1, "largest_change_in_a_distance_under_3.5_A_from_the_start_A": 0.05, "guest's_Bader_charge_e": -1.79}, "notes_on_the_results": {"doubts": ["In r²SCAN and PBEsol and LAK this cell or the clean one lacks the second, refined self-consistent run, so their difference is less sure."]}}, {"guests_per_nm2": 2.71, "guests'_spacing_along_their_rows_and_between_those_A": [4.9, 7.6], "doubts": ["Some of these results are doubtful; see the notes after them."], "results": {"r²SCAN": {"specific_resistance_fOhm_m2": 1.16, "conductance_per_fOhm_m2": 0.4515, "perfect_crystal's_ballistic_conductance_per_fOhm_m2": 0.952, "percent_of_channels_reflected": 52.5, "program's_estimate_of_the_k_sum's_error_in_the_conductance_percent": 0.7}, "PBEsol": {"specific_resistance_fOhm_m2": 1.1, "conductance_per_fOhm_m2": 0.4726, "perfect_crystal's_ballistic_conductance_per_fOhm_m2": 0.988, "percent_of_channels_reflected": 52.2, "program's_estimate_of_the_k_sum's_error_in_the_conductance_percent": 0.7}, "LAK": {"specific_resistance_fOhm_m2": 1.2, "conductance_per_fOhm_m2": 0.4403, "perfect_crystal's_ballistic_conductance_per_fOhm_m2": 0.932, "percent_of_channels_reflected": 52.7, "program's_estimate_of_the_k_sum's_error_in_the_conductance_percent": 0.7}}, "clean_boundary's_specific_resistance_fOhm_m2": {"r²SCAN": 0.914, "PBEsol": 0.867, "LAK": 0.948}, "added_resistance_fOhm_m2": {"r²SCAN": 0.25, "PBEsol": 0.237, "LAK": 0.25}, "added_as_percent_of_the_clean": {"r²SCAN": 27, "PBEsol": 27, "LAK": 26}, "agreement": "All 3 methods with a value have it raise the resistance, by 26% to 27%.", "in_r²SCAN": {"guest's_neighbours_within_1.25_times_its_shortest_bonds_A": {"Cu": [2.28, 2.3], "Al": [2.41, 2.45, 2.46, 2.78]}, "widening_over_the_clean_boundary_A": 0.04, "grains'_slide_from_the_start_A": 0.27, "largest_change_in_a_distance_under_3.5_A_from_the_start_A": 0.28, "guest's_Bader_charge_e": -1.8}, "notes_on_the_results": {"doubts": ["In r²SCAN and PBEsol and LAK this cell or the clean one lacks the second, refined self-consistent run, so their difference is less sure."]}}], "the_boundary": {"about": "In r²SCAN, for the clean boundary in the periodic bicrystal. A bond joins unlike atoms within 3.2 Å. An atom is disturbed if its neighbours lie, as a root mean square, over a tenth of the shortest bond from their places in either grain.", "lattice_constants_A": [6.001, 6.001, 4.8], "energy_J_m2": 0.283, "excess_volume_A3_per_A2": 0.0, "repeat's_area_A2": 36.9, "the_boundary's_plane_is": "no mirror or glide plane", "disturbed_atoms_per_nm2": 35.2, "net_bonds_missing_per_nm2": 2.7, "shortest_distances_A": {"bicrystal": {"Al–Al": 2.63, "Al–Cu": 2.45, "Cu–Cu": 2.38}, "bulk": {"Al–Al": 2.7, "Al–Cu": 2.56, "Cu–Cu": 2.4}}}, "structure_at_2.71_guests_per_nm2": {"guest's_place_among_the_atoms_between_counted_from_0": 18, "repeat_in_the_plane_A": [[7.6847, 0.0, 0.0], [0.8445, 4.8015, 0.0]], "lower_crystal": {"fills_the_heights_below_A": 4.825, "vectors_A": [[0.8445, 4.8015, 0.0], [-7.6847, 0.0, 0.0], [-3.8423, -1.8753, 2.3425]], "atoms_A": [["Cu", 8.478, 4.68, 6.582], ["Cu", 6.979, 6.143, 7.753], ["Al", 12.317, 5.28, 8.287], ["Al", 6.982, 3.667, 8.391], ["Al", 9.974, 3.136, 7.966], ["Al", 9.326, 5.811, 8.712]]}, "atoms_between_A": [["Cu", 2.304, 3.222, 5.406], ["Al", 5.299, 0.219, 5.621], ["Al", 7.651, 2.355, 5.929], ["Al", 2.309, 0.744, 6.049], ["Al", 4.646, 2.903, 6.37], ["Cu", 8.494, 4.683, 6.588], ["Cu", 6.147, 1.361, 7.74], ["Al", 2.304, 3.162, 7.979], ["Al", 3.78, 0.489, 8.288], ["Al", 6.988, 3.678, 8.36], ["Al", 0.863, 1.009, 8.7], ["Cu", 4.632, 2.816, 8.926], ["Cu", 3.147, 4.259, 10.168], ["Al", 6.267, 1.269, 10.195], ["Al", 0.766, 3.385, 10.635], ["Al", 3.067, 1.821, 10.714], ["Al", 5.474, 3.903, 11.021], ["Cu", 0.793, 0.91, 11.325], ["P", 4.87, 1.244, 12.209], ["Cu", 6.838, 2.411, 12.45], ["Al", 3.095, 4.158, 12.787], ["Al", 7.935, 4.628, 13.089], ["Al", 1.402, 1.999, 13.462], ["Cu", 5.465, 4.301, 13.661], ["Cu", 7.149, 3.01, 14.88], ["Al", 3.318, 1.021, 15.107], ["Al", 1.844, 3.821, 15.428], ["Al", 6.261, 0.658, 15.629], ["Al", 4.801, 3.168, 15.821], ["Cu", 0.983, 1.499, 16.007], ["Cu", 3.3, 4.759, 17.208], ["Al", 7.159, 3.013, 17.425], ["Al", 4.779, 0.821, 17.825], ["Al", 2.471, 2.435, 17.858], ["Al", 0.137, 0.345, 18.161], ["Cu", 4.812, 3.293, 18.38], ["Cu", 6.329, 1.849, 19.561], ["Al", 2.484, 0.036, 19.764], ["Al", 0.985, 2.701, 20.094], ["Al", 6.324, 4.313, 20.201], ["Al", 3.98, 2.164, 20.515], ["Cu", 0.143, 0.377, 20.724], ["Cu", 2.488, 3.709, 21.89], ["Al", 6.337, 1.92, 22.112], ["Al", 4.832, 4.574, 22.437], ["Al", 1.647, 1.38, 22.536], ["Al", 7.832, 4.049, 22.859], ["Cu", 3.99, 2.25, 23.073]], "upper_crystal": {"fills_the_heights_above_A": 23.656, "vectors_A": [[-0.8445, -4.8015, 0.0], [7.6847, 0.0, 0.0], [3.8423, 1.8753, 2.3425]], "atoms_A": [["Cu", 0.147, 0.37, 20.727], ["Cu", 1.646, -1.094, 21.899], ["Al", -3.692, -0.231, 22.432], ["Al", 1.643, 1.382, 22.537], ["Al", -1.349, 1.913, 22.111], ["Al", -0.701, -0.762, 22.857]]}}, "notes_on_the_results": {"doubts": ["Its disturbed atoms lie in separate layers, or spread over more than 9 Å, so it may include a fault beside the named boundary, and its values are those of the whole."]}, "run_times": ["r²SCAN relaxation between two leads, in our DFT code (84 atoms): 11 s on one H200.", "r²SCAN relaxation of a bicrystal and its third vector, in our DFT code, 2 runs (144 atoms): 108 to 116 s each on 32 vCPUs (AMD EPYC, AMD EPYC 9755).", "r²SCAN relaxation between two leads, in our DFT code, 2 runs (84 to 168 atoms): 84 to 188 s each on 32 vCPUs (AMD EPYC 9755).", "r²SCAN transmission in our DFT code, 3 runs (120 to 240 atoms): 1,472 to 5,343 s each on 32 vCPUs (Intel Xeon).", "PBEsol transmission in our DFT code, 3 runs (120 to 240 atoms): 661 to 3,937 s each on 32 vCPUs (AMD EPYC, Intel Xeon).", "LAK transmission in our DFT code, 3 runs (120 to 240 atoms): 1,526 to 9,028 s each on 32 vCPUs (AMD EPYC, AMD EPYC 9755).", "r²SCAN relaxation of a bicrystal and its third vector, in our DFT code, 2 runs (72 atoms): 87 to 142 s each on 16 vCPUs (AMD EPYC 9755, Intel Xeon)."]}